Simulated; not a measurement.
{"formula": "Zr2PdAu", "space_group": "Pmc2_1", "property": "relaxed structure and formation energy", "method": {"name": "r²SCAN", "program": "our DFT code", "known_error": "On alloys and other crystals with few anions or none in our tests, it missed measured formation enthalpies by 0.05 eV per atom and volumes by 1.5% on average. Its competing phases and elements may have used any of our builds. Put on one zero, their energies agreed within 0.13 meV per atom in nine of ten, but about one magnetic run in fifty ended in another state."}, "notes": ["A learned potential took the relaxation's first steps, and DFT finished it. No distortion of lower symmetry was looked for, except any that an order of spins or orbitals brings, so the crystal may be unstable against one.", "The values with spin–orbit coupling rest on a further run, with no atom moved and the spins started along c. All the others leave it out. In our tests on six compounds, our DFT code and VASP differed by 0.01 eV per atom on average in the coupling's effect on the formation energy.", "The hull is built from a list of measured and predicted phases of these elements, in the same method. Most of those were relaxed by a learned potential and then loosely by DFT, which in a few left the potential's cell as it was.", "In our tests the cohesive energies of 22 transition metals missed by 0.4 eV per atom on average, and a compound carries its elements' errors in proportion.", "The states at the Fermi level are averaged over about 0.1 eV.", "A label such as Zr1 counts that element's sites, in the structure's order.", "The formation energy is relative to ω-Zr (lower in r²SCAN than its usual form), fcc Pd (ferromagnetic in r²SCAN, unlike the real metal; the moments lower that metal by about 10 meV per Pd atom) and fcc Au.", "Our list of phases has no other structure of this formula, so none was compared."], "caution": "Some of these results are doubtful; see the notes after them.", "structure": {"cell": {"a": 4.42, "b": 5.562, "c": 6.405}, "sites": [["Zr", "2a", 0, 0.1218, 0], ["Zr", "2b", 0.5, 0.3974, 0.343], ["Pd", "2a", 0, 0.4007, 0.6239], ["Au", "2b", 0.5, 0.0971, 0.715]], "relaxed_in": "r²SCAN", "before_relaxation": {"source": "a guess, made by putting other elements into another crystal's structure, and relaxing or resizing it with learned potentials", "space_group": "Pmc2_1", "cell": {"a": 4.484, "b": 5.511, "c": 6.387}, "sites": [["Zr", "2a", 0, 0.1209, 0], ["Zr", "2b", 0.5, 0.3958, 0.3455], ["Pd", "2a", 0, 0.3975, 0.6245], ["Au", "2b", 0.5, 0.0972, 0.7148]]}}, "values": {"formation_energy_eV_per_atom": -0.619, "energy_above_hull_meV_per_atom": 21, "cohesive_energy_eV_per_atom": 5.34, "band_gap_eV": 0.0, "states_at_fermi_level_per_eV_per_atom": 0.91, "unenhanced_sommerfeld_coefficient_mJ_per_K2_per_mol_of_atoms": 2.15, "density_g_per_cm3": 10.25, "volume_Å3_per_atom": 19.68, "magnetic_order": "ferromagnetic", "kind_of_order_is_decided_in_this_method": false, "net_moment_μB_per_formula_unit": 0.28, "formation_energy_with_spin_orbit_eV_per_atom": -0.648, "band_gap_with_spin_orbit_eV": 0.0, "states_at_fermi_level_with_spin_orbit_per_eV_per_atom": 0.93, "dimensions_of_bonding": 3, "is_polar": true, "nearest_neighbours_Å": {"Zr–Pd": 2.77, "Pd–Au": 2.84}, "neighbours": {"Zr1": "3 Pd (1 at 2.77, 1 at 2.87 and 1 at 3.01 Å), 4 Au at 2.87 Å and 8 Zr at 3.47 to 3.77 Å", "Zr2": "4 Pd at 2.85 Å, 3 Au (1 at 2.87, 1 at 2.91 and 1 at 2.93 Å) and 8 Zr at 3.40 to 3.77 Å", "Pd": "7 Zr at 2.77 to 3.01 Å and 2 Au at 2.84 Å", "Au": "2 Pd at 2.84 Å, 7 Zr (5 at 2.87, 1 at 2.91 and 1 at 2.93 Å) and 2 Au at 3.38 Å"}, "shortest_distances_of_other_pairs_Å": {"Pd–Pd": 3.39}, "lowest_mixture_of_other_formulas": [{"formula": "ZrAu", "space_group": "P4/nmm", "share_of_atoms": 0.5, "formation_energy_eV_per_atom": -0.599, "structure_is_by_analogy": true}, {"formula": "ZrPd", "space_group": "Cmcm", "share_of_atoms": 0.5, "formation_energy_eV_per_atom": -0.68, "structure_is_from": "the Materials Project"}], "energy_above_that_mixture_meV_per_atom": 21}, "notes_on_the_results": {"notes": ["The relaxed crystal is itself among the listed phases, one built by analogy with a form of Er₂PtAu.", "The magnetic order is undecided, since the lowest states are too close to rank with confidence. DFT often gives a metal weak moments that the real one lacks, so this one's may not be real."]}, "run_times": {"relaxation_and_ground_state": ["The learned potential PET-MAD, first guess at the structure, which DFT may not use (8 atoms): 9 s on 4 vCPUs (AMD EPYC).", "Our DFT code, r²SCAN single point, 9 runs (8 atoms): from 14 s (192 k-points, light settings) to 41 s (192 k-points, spin-polarised, light settings) on 4 vCPUs (AMD EPYC), summing to 4.5 min.", "Our DFT code, r²SCAN single point (8 atoms, 588 k-points, spin-polarised): 14 s on 16 vCPUs (AMD EPYC).", "Our DFT code, r²SCAN relaxation, 2 runs (8 atoms, spin-polarised): 20 s (240 k-points, 6 steps) and 44 s (588 k-points, 4 steps) on 16 vCPUs (AMD EPYC).", "Our DFT code, r²SCAN single point with band energies (8 atoms, 588 k-points, bands at 261 k-points, spin-polarised): 41 s on 16 vCPUs (AMD EPYC).", "Our DFT code, r²SCAN single point with density of states (8 atoms, 128 k-points, 1,024-point k-mesh for the density of states, spin-polarised): 24 s on 16 vCPUs (AMD EPYC).", "Our DFT code, r²SCAN+SOC single point with density of states (8 atoms, 128 k-points, 1,024-point k-mesh for the density of states): 57 s on 16 vCPUs (AMD EPYC).", "Together these used 72 vCPU-minutes."]}}